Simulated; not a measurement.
{"formula": "ZnBeS2", "space_group": "Pmn2_1", "property": "Seebeck coefficient against doping and temperature", "of": {"carriers": "electrons"}, "method": {"name": "Boltzmann equation at a constant relaxation time, on r²SCAN's bands with spin–orbit coupling", "program": "The DFT code and BoltzTraP2 26.3.1", "known_error": "In our only tests with gaps over 1 eV in r²SCAN, on three oxides and TiCoSb, whose gaps reach 2.2 eV, it fell short of all 14 measured coefficients, typically by a third."}, "notes": ["BoltzTraP2 interpolated the bands from 326 k-points that symmetry leaves distinct, and misses further points near the edges by about 1 meV.", "Each mass is that of one parabolic band with as many electrons and the same conductivity or Seebeck coefficient.", "The values without an axis are for grains of all orientations side by side.", "While one sign of carrier conducts, the coefficient depends on how the relaxation time changes with energy, and not on its length. The second set of values has scattering in proportion to the density of states, which in doped crystals missed measurements by more, nearly always falling short, and sometimes had the wrong sign.", "Doping only moves the Fermi level in the static crystal's bands, which is crude at 10²¹ per cm³. Phonon drag and polarons are left out, and whether the crystal can be so doped or so heated isn't calculated.", "The remaining notes are on the crystal's structure and ground state.", "The gap in r²SCAN is typically 20 to 30% too narrow, by our tests."], "structure": {"cell": {"a": 3.614, "b": 7.277, "c": 5.126}, "sites": [["Zn", "2a", 0, 0.1368, 0], ["Be", "2a", 0, 0.6152, 0.0033], ["S", "2a", 0, 0.393, 0.2715], ["S", "2a", 0, 0.859, 0.2216]], "relaxed_in": "r²SCAN", "starting_structure": "a calculated one from the Alexandria database"}, "values": {"net_doping_per_cm3": [1e+18, 1e+19, 1e+20, 1e+21], "seebeck_coefficient_microvolt_per_K": {"300 K": [-394, -205, -86, -29], "600 K": [-511, -318, -160, -58], "900 K": [-589, -394, -216, -85]}, "seebeck_coefficient_with_scattering_by_density_of_states_microvolt_per_K": {"300 K": [-340, -156, -21, -12], "600 K": [-429, -235, -75, -26], "900 K": [-491, -296, -124, -39]}, "seebeck_coefficient_by_axis_microvolt_per_K": {"a": {"300 K": [-392, -204, -83, -29], "600 K": [-507, -314, -156, -59], "900 K": [-585, -389, -213, -86]}, "b": {"300 K": [-393, -204, -78, -27], "600 K": [-502, -308, -148, -55], "900 K": [-576, -380, -203, -82]}, "c": {"300 K": [-400, -213, -113, -31], "600 K": [-544, -352, -193, -61], "900 K": [-626, -430, -245, -89]}}, "conductivity_over_relaxation_time_1e18_per_ohm_m_s": {"300 K": [0.069, 0.69, 6.6, 57], "600 K": [0.067, 0.67, 6.5, 57], "900 K": [0.064, 0.64, 6.3, 56]}, "conductivity_over_relaxation_time_by_axis_1e18_per_ohm_m_s": {"a": {"300 K": [0.068, 0.67, 6.2, 52], "600 K": [0.064, 0.64, 6.1, 51], "900 K": [0.061, 0.6, 5.8, 51]}, "b": {"300 K": [0.11, 1.1, 9.9, 70], "600 K": [0.1, 1.0, 9.2, 69], "900 K": [0.092, 0.92, 8.6, 68]}, "c": {"300 K": [0.031, 0.31, 3.6, 50], "600 K": [0.035, 0.36, 4.1, 49], "900 K": [0.04, 0.41, 4.4, 48]}}, "fermi_level_above_the_conduction_band_bottom_eV": {"300 K": [-0.05, 0.02, 0.15, 0.46], "600 K": [-0.16, -0.04, 0.13, 0.45], "900 K": [-0.31, -0.12, 0.08, 0.44]}, "conductivity_mass_in_electron_masses": {"300 K": [0.41, 0.41, 0.43, 0.49], "600 K": [0.42, 0.42, 0.44, 0.5], "900 K": [0.44, 0.44, 0.45, 0.5]}, "seebeck_mass_in_electron_masses": {"300 K": [0.46, 0.47, 0.65, 0.96], "600 K": [0.57, 0.59, 0.72, 0.98], "900 K": [0.7, 0.71, 0.79, 1.0]}, "highest_power_factor_over_relaxation_time_1e10_W_per_m_K2_s": {"300 K": 6.4, "600 K": 21, "900 K": 42}, "doping_at_that_power_factor_per_cm3": {"300 K": 3e+20, "600 K": 4e+20, "900 K": 6e+20}, "seebeck_coefficient_at_that_power_factor_microvolt_per_K": {"300 K": -62, "600 K": -97, "900 K": -108}, "with_a_coefficient_of_at_least_100_microvolt_per_K": {"highest_power_factor_over_relaxation_time_1e10_W_per_m_K2_s": {"300 K": 3.9, "600 K": 21}, "doping_at_that_power_factor_per_cm3": {"300 K": 6e+19, "600 K": 3e+20}, "seebeck_coefficient_at_that_power_factor_microvolt_per_K": {"300 K": -101, "600 K": -100}}, "gap_of_these_bands_eV": 3.3}, "ground_state": {"method": "r²SCAN", "program": "dft", "energy_above_hull_meV_per_atom": 25, "magnetic_order": "none"}, "notes_on_the_results": {"notes": ["The bands have a gap of 3.30 eV, against a gap of 3.30 eV without spin–orbit coupling.", "Within 0.3 eV of their bottom, the conduction bands have minima at Γ (one valley) and at the zone-boundary point k = (0.5, 0, 0) (one valley, shared by 2 bands, 0.15 eV higher). Here k is in the reciprocal axes of the conventional cell. Valleys with a barrier of under 15 meV between them count as one.", "The highest power factor is sought among the dopings of 10¹⁷ to 10²¹ per cm³ that give the coefficient the carriers' own sign, and leave the Fermi level within 0.5 eV of the gap. At 300 and 600 K its coefficient is under 100 μV/K in size, so the carriers' own conduction of heat would leave a poor thermoelectric."]}, "run_times": {"this_property": ["r²SCAN+SOC single point with band energies, 3 runs (8 atoms, 80 k-points): from 10 s (bands at 60 k-points) to 35 s (bands at 146 k-points) on 16 vCPUs (Intel Xeon), summing to 58 s.", "BoltzTraP2, band interpolation and Boltzmann transport (8 atoms, 12 bands, 326 irreducible k-points): 5 s on 4 vCPUs (AMD EPYC).", "BoltzTraP2, band interpolation and search for valleys (8 atoms, 12 bands, 326 irreducible k-points): 3 s on 4 vCPUs (AMD EPYC).", "Together these used 16 vCPU-minutes."]}}